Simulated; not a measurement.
{"material": "amorphous Al₆₂La₂₆Si₁₂ oxynitride with 17% N", "family": "amorphous high-κ oxides", "design": {"base": "Al", "second": "Si", "second_percent": 12, "third": "La", "third_percent": 26, "fourth": null, "fourth_percent": 0, "nitrogen": 17}, "nominal_atomic_percent": {"Al": 25.43, "La": 10.67, "N": 10.03, "O": 48.95, "Si": 4.92}, "method": "One cell of this glass, which learned potentials quenched from the melt and DFT then relaxed. One cell's values scatter about the glass's. Springs kept the hot anions from pairing. So fast a quench leaves more disorder than a real glass has, and the composition may really crystallise or unmix. VASP then calculated the cells in r²SCAN+rVV10 at one k-point, without spin. A cell counts as relaxed if no force is over 0.15 eV/Å. A learned potential proposes how the ions follow a strain or a field, and directions in which it slides are pinned. That can leave one cell's modulus a fifth too high. The moduli are Voigt's averages, an upper bound. Neighbours are counted within 1.32 times the cation's usual distance to its three nearest anions, and their means are over the cations. The mean bond length averages each kind of bond's median. The formation energy is from the elements' crystals and molecules, whose runs had their own cutoff and k-meshes, with no correction. The electrons' responses are plain r²SCAN's. The spectrum is of independent electrons on a finer mesh, with the empty bands raised by HSE06's shift. Tauc's line is fitted where α is 30,000 to 200,000 per cm, and no gap is given where it ends well below the cells' lowest transitions. The index is at 633 nm, from ε∞ in a finite field, with that spectrum's dispersion.", "check_against_measurements": {"summary": "Against measurements on dense films and bulk glasses of oxides and oxynitrides, this method's mean error, and its root-mean-square error in a change, were: density 1% low and 5% (45 cases); Young's modulus 18% low and 21% (29 cases); index 1% high and 3% (34 cases); dielectric constant κ 3% low and 37% (76 cases); Tauc gap 13% low and 23% (31 cases, and 1 with no value). Over amorphous materials of all sorts, they were 1% high and 2% for 50 bond lengths, and 1% high and 13% for 53 coordination numbers. No formation energy or thermal conductivity was compared.", "properties": {"density": {"bar": "met", "least_change_taken_as_resolved": "12%"}, "Young's modulus": {"bar": "missed, with an error in a change of 21% (23% among films), against a bar of 11% and 64% for predicting no change", "least_change_taken_as_resolved": "26%"}, "refractive index": {"bar": "missed, with an error in a change of 4.1% among films, against a bar of 3.5% and 19% for predicting no change", "least_change_taken_as_resolved": "7%"}, "dielectric constant κ": {"bar": "missed, with an error in a change of 37% (45% among films), against a bar of 15% and 90% for predicting no change", "least_change_taken_as_resolved": "57%"}, "Tauc gap": {"bar": "missed, with an error in a change of 23%, against a bar of 9% and 39% for predicting no change", "least_change_taken_as_resolved": "26%"}, "mean bond length": {"bar": "missed, with an error in a change of 2.7% among films, against a bar of 2% and 22% for predicting no change", "least_change_taken_as_resolved": "4%"}, "mean coordination number": {"bar": "missed, with an error in a change of 13% (15% among films), against a bar of 10% and 69% for predicting no change", "least_change_taken_as_resolved": "17%"}}}, "atoms_in_the_cell": {"Al": 25, "La": 11, "N": 10, "O": 49, "Si": 5}, "density_g_per_cm3": 4.106, "youngs_modulus_gpa": 112.123, "mean_coordination": 4.805, "mean_bond_length_angstrom": 2.042, "formation_energy_ev_per_atom": -2.987, "static_dielectric_constant": 12.165, "refractive_index": 1.842, "tauc_gap_ev": 5.27, "bulk_modulus_gpa": 101.488, "shear_modulus_gpa": 42.604, "electronic_dielectric_constant": 3.318, "hse06_gap_between_levels_at_gamma_ev": 4.578, "failures": [], "structure_from_the_learned_potential": {"cubic_cell_side_angstrom": 10.973, "positions_angstrom": {"Al": [[10.925, 2.938, 8.78], [10.781, 10.056, 7.184], [5.792, 7.296, 5.175], [5.085, 0.403, 9.594], [6.386, 1.084, 0.649], [10.728, 4.188, 0.832], [0.448, 1.341, 0.277], [2.048, 0.931, 8.353], [4.463, 5.445, 2.398], [0.703, 9.884, 2.39], [7.493, 5.532, 3.333], [9.033, 0.493, 2.059], [9.397, 3.151, 3.24], [9.821, 8.603, 9.168], [1.573, 6.793, 1.848], [10.672, 5.694, 4.101], [10.215, 5.507, 9.329], [10.322, 7.246, 7.073], [8.894, 10.881, 9.917], [3.71, 9.304, 8.335], [6.674, 8.962, 10.309], [8.789, 2.773, 0.072], [4.077, 4.845, 5.627], [7.692, 6.031, 9.242], [1.146, 5.127, 6.742]], "La": [[8.616, 9.171, 4.574], [8.248, 4.474, 6.325], [4.573, 6.541, 10.563], [2.299, 3.336, 3.28], [2.354, 7.733, 5.265], [6.695, 10.382, 6.979], [6.269, 1.799, 4.19], [9.411, 7.598, 1.216], [2.835, 3.47, 10.421], [2.865, 0.203, 5.295], [3.212, 9.648, 0.61]], "N": [[6.184, 6.094, 2.078], [8.559, 9.062, 10.384], [9.991, 3.779, 10.101], [5.477, 8.625, 0.801], [10.612, 5.838, 5.91], [0.097, 7.19, 9.024], [1.122, 1.805, 9.589], [2.911, 8.196, 9.502], [5.483, 1.983, 8.673], [9.526, 1.056, 0.315]], "O": [[7.007, 2.661, 10.812], [1.262, 0.107, 7.051], [0.594, 4.493, 8.271], [3.328, 6.765, 1.763], [6.974, 5.991, 4.965], [8.409, 0.815, 8.424], [0.368, 5.774, 1.066], [5.008, 4.277, 10.024], [9.563, 1.467, 3.377], [10.519, 10.229, 8.998], [2.343, 4.462, 5.661], [0.964, 2.912, 1.116], [8.981, 5.986, 7.996], [1.304, 0.128, 1.242], [10.063, 2.562, 7.294], [9.893, 9.916, 2.482], [7.857, 3.816, 3.859], [2.363, 5.698, 9.93], [1.784, 9.756, 3.768], [7.115, 10.771, 4.707], [7.571, 8.381, 2.606], [0.384, 8.597, 6.285], [3.601, 4.167, 1.481], [9.569, 0.047, 6.254], [6.51, 7.262, 9.468], [4.4, 6.533, 5.909], [3.33, 10.926, 9.12], [9.192, 3.662, 1.563], [7.784, 2.082, 6.206], [3.741, 1.673, 3.799], [1.041, 8.421, 1.407], [10.851, 3.98, 3.726], [8.878, 6.1, 10.522], [2.071, 6.539, 7.413], [1.16, 6.513, 3.535], [9.223, 8.616, 7.466], [3.042, 2.111, 7.426], [4.309, 4.626, 3.915], [5.061, 3.639, 6.47], [9.176, 6.218, 3.266], [4.665, 0.867, 0.316], [6.861, 10.967, 10.342], [5.16, 8.038, 3.659], [5.047, 0.994, 6.219], [7.254, 0.897, 2.096], [6.807, 8.432, 5.991], [7.178, 4.354, 8.719], [5.398, 9.65, 8.96], [3.68, 9.351, 6.6]], "Si": [[6.174, 3.321, 9.485], [6.047, 7.869, 2.255], [4.653, 2.245, 7.202], [9.004, 1.382, 7.01], [1.833, 6.967, 9.001]]}}, "structure_relaxed_by_dft": {"cubic_cell_side_angstrom": 10.973, "positions_angstrom": {"Al": [[10.924, 2.939, 8.773], [10.769, 10.047, 7.176], [5.79, 7.286, 5.179], [5.093, 0.409, 9.591], [6.388, 1.075, 0.657], [10.728, 4.185, 0.844], [0.445, 1.337, 0.277], [2.045, 0.929, 8.349], [4.457, 5.459, 2.391], [0.699, 9.88, 2.392], [7.493, 5.522, 3.326], [9.037, 0.489, 2.064], [9.408, 3.145, 3.238], [9.806, 8.596, 9.165], [1.578, 6.793, 1.84], [10.674, 5.698, 4.104], [10.228, 5.502, 9.337], [10.328, 7.235, 7.073], [8.888, 10.878, 9.918], [3.716, 9.309, 8.328], [6.67, 8.973, 10.326], [8.788, 2.778, 0.073], [4.08, 4.842, 5.629], [7.7, 6.032, 9.251], [1.142, 5.118, 6.735]], "La": [[8.63, 9.134, 4.581], [8.224, 4.476, 6.34], [4.574, 6.545, 10.554], [2.305, 3.352, 3.278], [2.356, 7.735, 5.26], [6.683, 10.355, 6.974], [6.274, 1.786, 4.209], [9.426, 7.604, 1.216], [2.802, 3.481, 10.404], [2.856, 0.219, 5.292], [3.21, 9.664, 0.6]], "N": [[6.179, 6.095, 2.073], [8.554, 9.064, 10.388], [10.004, 3.774, 10.108], [5.47, 8.638, 0.809], [10.605, 5.829, 5.912], [0.094, 7.195, 9.021], [1.115, 1.798, 9.592], [2.902, 8.212, 9.504], [5.492, 1.989, 8.67], [9.523, 1.058, 0.314]], "O": [[7.003, 2.657, 10.814], [1.253, 0.104, 7.049], [0.605, 4.491, 8.272], [3.331, 6.784, 1.762], [6.956, 5.969, 4.955], [8.398, 0.806, 8.425], [0.383, 5.768, 1.051], [4.992, 4.269, 10.024], [9.616, 1.463, 3.362], [10.508, 10.219, 8.991], [2.347, 4.457, 5.662], [0.952, 2.897, 1.131], [8.984, 5.987, 8.003], [1.295, 0.113, 1.23], [10.056, 2.564, 7.289], [9.893, 9.908, 2.496], [7.87, 3.807, 3.866], [2.37, 5.707, 9.912], [1.798, 9.76, 3.755], [7.13, 10.759, 4.728], [7.577, 8.378, 2.599], [0.371, 8.596, 6.26], [3.577, 4.197, 1.471], [9.559, 0.045, 6.251], [6.514, 7.262, 9.479], [4.403, 6.529, 5.933], [3.347, 10.938, 9.098], [9.183, 3.663, 1.567], [7.774, 2.091, 6.208], [3.755, 1.689, 3.818], [1.022, 8.416, 1.411], [10.862, 3.991, 3.708], [8.891, 6.101, 10.527], [2.046, 6.554, 7.397], [1.159, 6.522, 3.528], [9.229, 8.61, 7.458], [3.043, 2.123, 7.441], [4.301, 4.651, 3.911], [5.071, 3.639, 6.464], [9.174, 6.233, 3.278], [4.664, 0.871, 0.313], [6.866, 10.961, 10.349], [5.166, 8.037, 3.666], [5.044, 0.989, 6.225], [7.264, 0.906, 2.108], [6.827, 8.407, 5.991], [7.181, 4.357, 8.734], [5.396, 9.646, 8.975], [3.697, 9.358, 6.59]], "Si": [[6.17, 3.32, 9.491], [6.046, 7.868, 2.252], [4.656, 2.247, 7.206], [8.995, 1.379, 7.01], [1.828, 6.983, 8.995]]}}, "run_times": ["melt and quench on the learned potential PET-MAD-S 1.6 (with VASP's single points, to correct its pressure), 6 runs (100 atoms): 5,595 to 5,820 s each on 4 vCPUs (AMD EPYC).", "r²SCAN+rVV10 relaxation in VASP, 6 runs (100 atoms): 331 to 1,004 s each on 16 vCPUs (AMD EPYC).", "r²SCAN response to a field in VASP, 4 runs (100 atoms): 2,349 to 2,676 s each on 16 vCPUs (AMD EPYC).", "r²SCAN+rVV10 force constants in VASP, 4 runs (100 atoms): 669 to 1,006 s each on 16 vCPUs (AMD EPYC, Intel Xeon).", "r²SCAN+rVV10 elastic constants in VASP, 6 runs (100 atoms): 816 to 1,678 s each on 16 vCPUs (AMD EPYC, Intel Xeon).", "HSE06 levels in VASP, 4 runs (100 atoms): 192 to 321 s each on 16 vCPUs (AMD EPYC).", "r²SCAN optical spectrum in VASP, 4 runs (100 atoms): 692 to 1,147 s each on 16 vCPUs (AMD EPYC)."]}